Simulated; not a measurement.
{"formula": "CuPt2S4", "space_group": "P2/m", "property": "relaxed structure and formation energy", "method": {"name": "r²SCAN", "program": "dft", "known_error": "On compounds other than oxides and halides in our tests, it missed measured formation enthalpies by 0.06 eV per atom and volumes by 1.6% on average. Its competing phases and elements may have used one too. Put on one zero, their energies agreed within 0.13 meV per atom in nine of ten, but about one magnetic run in fifty ended in another state."}, "notes": ["A learned potential took the relaxation's first steps, and DFT finished it. No distortion of lower symmetry was looked for, except any that an order of spins or orbitals brings, so the crystal may be unstable against one.", "The values with spin–orbit coupling rest on a further run, with no atom moved. All the others leave it out.", "The hull is built from a list of measured and predicted phases of these elements, in the same method. Most of those were relaxed by a learned potential and then loosely by DFT, which in a few left the potential's cell as it was.", "In our tests the cohesive energies of 22 transition metals missed by 0.4 eV per atom on average, and a compound carries its elements' errors in proportion.", "A label such as Pt1 counts that element's sites, in the structure's order.", "The formation energy is relative to fcc Cu, fcc Pt and orthorhombic S₈.", "Our list of phases has no other structure of this formula, so none was compared.", "r²SCAN puts Cu's and Ag's filled d levels too high, so such a compound's gap is typically 0.6 to 1.1 eV too narrow, and can close."], "caution": "Some of these results are doubtful; see the notes after them.", "structure": {"cell": {"a": 6.23, "b": 6.931, "c": 6.417, "beta": 115.22}, "sites": [["Cu", "2m", 0.1612, 0, 0.3577], ["Pt", "1b", 0, 0.5, 0], ["Pt", "1h", 0.5, 0.5, 0.5], ["Pt", "2j", 0.5, 0.2484, 0], ["S", "2m", 0.2468, 0, 0.755], ["S", "2n", 0.2366, 0.5, 0.783], ["S", "4o", 0.2834, 0.2676, 0.2308]], "relaxed_in": "r²SCAN", "before_relaxation": {"source": "a calculated one from the Materials Project", "space_group": "P2/m", "cell": {"a": 6.233, "b": 6.931, "c": 6.407, "beta": 115.11}, "sites": [["Cu", "2m", 0.1592, 0, 0.3563], ["Pt", "1b", 0, 0.5, 0], ["Pt", "1h", 0.5, 0.5, 0.5], ["Pt", "2j", 0.5, 0.2483, 0], ["S", "2m", 0.2475, 0, 0.7548], ["S", "2n", 0.2375, 0.5, 0.7823], ["S", "4o", 0.2828, 0.2676, 0.2308]]}}, "values": {"formation_energy_eV_per_atom": -0.44, "energy_above_hull_meV_per_atom": 0, "cohesive_energy_eV_per_atom": 4.31, "band_gap_eV": 0.26, "gap_is_direct": false, "least_direct_gap_eV": 0.72, "density_g_per_cm3": 7.71, "volume_Å3_per_atom": 17.91, "magnetic_order": "none", "formation_energy_with_spin_orbit_eV_per_atom": -0.439, "band_gap_with_spin_orbit_eV": 0.33, "least_direct_gap_with_spin_orbit_eV": 0.72, "dimensions_of_bonding": 3, "is_polar": false, "nearest_neighbours_Å": {"Cu–S": 2.28, "Pt–S": 2.33}, "neighbours": {"Cu": "4 S (2 at 2.28, 1 at 2.33 and 1 at 2.37 Å) [CuS₄ tetrahedron, angles 93 to 115°]", "Pt1 and Pt3": "6 S at 2.38 to 2.42 Å [PtS₆ octahedron, angles 83 to 97°]", "Pt2": "6 S (4 at 2.33 and 2 at 2.92 Å) [PtS₄ square]", "S1": "2 Cu at 2.33 and 2.37 Å and 2 Pt at 2.41 Å", "S2": "4 Pt (2 at 2.39, 1 at 2.42 and 1 at 2.92 Å)", "S3": "1 Cu at 2.28 Å and 3 Pt (1 at 2.33, 1 at 2.38 and 1 at 2.39 Å)"}, "shortest_distances_of_other_pairs_Å": {"Cu–Cu": 3.24, "Pt–Pt": 3.39, "Cu–Pt": 3.96}, "lowest_mixture_of_other_formulas": [{"formula": "PtS2", "space_group": "P-3m1", "share_of_atoms": 0.429, "formation_energy_eV_per_atom": -0.45, "structure_is_from": "the Materials Project"}, {"formula": "PtS", "space_group": "P4_2/mmc", "share_of_atoms": 0.286, "formation_energy_eV_per_atom": -0.546, "structure_is_from": "the Materials Project"}, {"formula": "CuS", "space_group": "R-3m", "share_of_atoms": 0.286, "formation_energy_eV_per_atom": -0.293, "structure_is_from": "our own calculations"}], "energy_above_that_mixture_meV_per_atom": -8}, "notes_on_the_results": {"notes": ["With a gap as narrow as this crystal's, r²SCAN can put the wrong valley lowest, as it does in Ge.", "Through its 4 S, Cu shares an edge with 1 Cu, and corners with 10 Pt. Through their 6 S, Pt1 and Pt2 each share edges with 6 Pt, and corners with 4 Cu and 2 Pt (Pt–S–Pt 177°). Through its 6 S, Pt3 shares edges with 6 Pt, and corners with 6 Cu.", "The CuS in the mixture lies 8 meV per atom below a measured form, which is in space group P6_3/mmc (COD 9009723).", "The relaxed crystal is itself among the listed phases, one from the Materials Project, and the Materials Project or the COD lists a sample in its space group.", "No moments survive from a start with parallel spins.", "The band gap is indirect, from the zone-boundary point k = (0, 0.5, 0) to the zone-boundary point k = (0.5, 0, −0.5). The least direct gap lies at a point near k = (0, 0.22, 0). Here k is in the reciprocal axes of the conventional cell."]}, "run_times": {"relaxation_and_ground_state": ["r²SCAN single point, 4 runs (14 atoms): from 10 s (48 k-points, light settings) to 22 s (40 k-points, spin-polarised) on 4 vCPUs (AMD EPYC), summing to 59 s.", "r²SCAN single point, 2 runs (14 atoms): 8 s (168 k-points) and 9 s (192 k-points) on 16 vCPUs (AMD EPYC).", "r²SCAN relaxation (14 atoms, 72 k-points, 5 steps): 9 s on 16 vCPUs (AMD EPYC).", "r²SCAN single point with band energies, 2 runs (14 atoms, 90 k-points): 10 s (bands at 66 k-points) and 27 s (bands at 181 k-points) on 16 vCPUs (AMD EPYC).", "r²SCAN single point with band energies (14 atoms, 90 k-points, bands at 20 k-points): 12 s on 4 vCPUs (AMD EPYC).", "r²SCAN+SOC single point with band energies (14 atoms, 48 k-points, bands at 14 k-points): 35 s on 16 vCPUs (AMD EPYC).", "Together these used 31 vCPU-minutes."]}}